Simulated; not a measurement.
{"formula": "Sc2Ti4O9", "space_group": "Cc", "property": "lattice thermal conductivity", "of": {"temperature_K": 300}, "method": {"name": "the phonons' Boltzmann equation with three-phonon, four-phonon and isotope scattering but none by spins, and wave-like tunnelling between branches, on forces from r²SCAN+U", "program": "The DFT code, phono3py 4.13 and FourPhonon 1.3, with our own scripts for the force constants", "known_error": "Our test against measurement left out runs that failed such a check."}, "notes": ["The crystal is taken as perfectly ordered, and any mixing of its elements on one kind of site, as in a solid solution, would usually lower the conductivity, and greatly if their masses differ widely.", "The forces are those of the antiferromagnetic state that was calculated, at 0 K. Heat that the spins carry is left out, and so is their scattering of phonons. That scattering would lower the lattice's part, above all where the spins are disordered. In our test at 300 K, MnF₂, MnO and MnTe, and NiO and Fe₂O₃ with a U, came out at 0.7 to 1.4 times their measured conductivities, but Cr₂O₃ at 3.4 times.", "An element's sites are numbered in the order in which the structure lists them.", "Wavevectors q are in the reciprocal axes of the conventional cell.", "The remaining notes are on the crystal's structure and ground state.", "r²SCAN+U can choose the wrong magnetic order, or give one to a crystal that really has none.", "A U can give moments to a compound with one d electron that really has none, as it does the metal SrVO₃, and VO₂, whose ions really pair.", "With a U, an order of the d orbitals can distort a crystal far more than it really does."], "caution": "Some of these results are doubtful; see the notes after them.", "values": {"conductivity_W_per_m_K": null}, "structure": {"cell": {"a": 9.053, "b": 5.235, "c": 14.09, "beta": 90.23}, "sites": [["Sc", "4a", 0, 0.0077, 0], ["Sc", "4a", 0.004, 0.0194, 0.2896], ["Ti", "4a", 0.174, 0.4944, 0.4586], ["Ti", "4a", 0.1755, 0.4867, 0.6618], ["Ti", "4a", 0.3366, 0.0157, 0.1276], ["Ti", "4a", 0.3434, 0.0079, 0.3306], ["O", "4a", 0.0013, 0.304, 0.8917], ["O", "4a", 0.0155, 0.3446, 0.5668], ["O", "4a", 0.1548, 0.1617, 0.3977], ["O", "4a", 0.1707, 0.2142, 0.0583], ["O", "4a", 0.1935, 0.1302, 0.7285], ["O", "4a", 0.3191, 0.3338, 0.5618], ["O", "4a", 0.3305, 0.3233, 0.2274], ["O", "4a", 0.3513, 0.342, 0.8951], ["O", "4a", 0.49, 0.1353, 0.7264]], "relaxed_in": "r²SCAN+U (U = 1.4 eV on Ti)", "starting_structure": "a calculated one from the Alexandria database"}, "ground_state": {"method": "r²SCAN+U", "program": "dft", "energy_above_hull_meV_per_atom": 24, "magnetic_order": "antiferromagnetic"}, "notes_on_the_results": {"notes": ["Those differ slightly, which adds to the error of any difference between the runs, and can by itself fail a check.", "The conductivity isn't settled, since the fitted force constants miss the cubic forces by 38.2%, where the limit is 25%. That is a failure of the fit, which in a magnet or a metal can come of the electrons changing their state as the atoms move.", "The solution itself came to 8.85 W/(m K), as a mean over directions. That and the figures below may be far off, and count as no values. The force constants were fitted to the forces in 70 randomly displaced supercells, with Born charges found by perturbation theory with PBEsol+U, on the crystal as relaxed in that, with a U of 4 eV on Ti.", "By direction, the solution came to 9.18 W/(m K) along a, 9.52 along b and 7.86 along c.", "The heat capacity is 2.87 MJ/(m³ K). In displacements as large as classical thermal motion's, the cubic forces are 17% of the harmonic ones. The strongest bonds set that figure, which says little of a loosely held atom. Over all the modes, most of which carry little heat, the phonons' widths are on average 1.6% of their frequencies. Four-phonon collisions make 3% of the scattering of those that carry the heat.", "Half of the heat is carried by phonons below 88 cm⁻¹, and nine tenths below 191, in a spectrum that reaches 699. Half is carried by free paths of over 41 nm, in modes that hold 0.68% of the heat capacity. Half is carried by phonons that are faster than 3.9 km/s, and half by those that live longer than 8.6 ps. These medians follow whichever modes still carry the heat, so more scattering can raise them.", "By frequency, 16% of the heat is carried below 50 cm⁻¹, and from there, in steps of 25 cm⁻¹, the shares are 22, 24, 13, 9, 5, 2, 2 and 3%, with 5% above 250. By branch, counted from the lowest at each wavevector, the first 6 carry 20, 20, 21, 6, 10 and 3%, and the other 84 together 20%.", "These are the 8 modes with the largest shares of the heat on this mesh of 210 wavevectors, each with its number of equivalent wavevectors, its frequency, speed and lifetime, and their joint share: branch 3 at q = (1/5, 0, 0), ×2, 62 cm⁻¹, 8.3 km/s, 26 ps, 4.2%; branch 3 at q = (0, 0, 1/3), ×2, 60 cm⁻¹, 7.2 km/s, 29 ps, 4.1%; branch 3 at q = (0, 1/7, 0), ×2, 77 cm⁻¹, 8.1 km/s, 18 ps, 3.7%; branch 5 at q = (0, 1/7, 1/3), ×4, 98 cm⁻¹, 7.7 km/s, 8.4 ps, 2.4%; branch 3 at q = (1/5, 1/7, 0), ×4, 98 cm⁻¹, 7.3 km/s, 9.4 ps, 2.4%; branch 2 at q = (1/5, 0, 0), ×2, 31 cm⁻¹, 4.2 km/s, 52 ps, 2.1%; branch 1 at q = (0, 1/7, 1/3), ×4, 47 cm⁻¹, 3.9 km/s, 25 ps, 2.0%; branch 5 at q = (1/5, 1/7, −1/3), ×4, 113 cm⁻¹, 7.5 km/s, 7.3 ps, 1.7%. The modes nearest Γ also stand for the longer waves that the mesh misses, so their shares, and those of the lowest frequencies, depend on the mesh.", "It would be 3% higher without four-phonon scattering, the same with one isotope of each element, and the same by relaxation times. Tunnelling between modes gives 10% of it, or 0.87 W/(m K), which is left out of the shares of the heat above. Our own correction for the longest sound waves, which phono3py's mesh samples poorly, gives 15% of the conductivity. In grains of 100 nm, whose walls scatter every phonon, it is 6.01 W/(m K), or 68% as much. That includes 0.88 W/(m K) of tunnelling, which was calculated again with the walls' scattering added to the modes' widths. Of the heat in those grains, tunnelling aside, half is carried below 107 cm⁻¹ and nine tenths below 233, and the lowest three branches carry 50%. With tunnelling, the conductivity within such a grain is 6.26 W/(m K) along a, 6.59 along b and 5.18 along c. Tunnelling isn't calculated again for the mean values without four-phonon scattering and with one isotope of each element, but is held at 0.87 W/(m K).", "By the fitted force constants, the lowest optical mode at Γ is 96 cm⁻¹, moving the atoms mostly along a, with 47% of its kinetic energy on Ti (21% on Ti2 and 15% on Ti3), 30% on O and 23% on Sc (18% on Sc2); and the lowest mode of the waves that double the cell, at q = (0, 0, 1/2), is 48 cm⁻¹, moving the atoms mostly along a, with 45% of its kinetic energy on Ti (12% on Ti4 and 11% on Ti3), 33% on O and 22% on Sc (11% on Sc2 and 11% on Sc1). A mode can be low because its atoms are heavy, so these shares needn't show which atom is held most loosely.", "A separate calculation of its harmonic spectrum, by frozen waves, found no imaginary mode at its own wavevectors.", "The remaining notes are on the crystal's structure and ground state.", "The crystal's relaxation began in space group P-3c1 with 30 atoms in the primitive cell, and didn't keep that symmetry."]}, "run_times": {"this_property": ["Drawing of randomly displaced supercells: 9 s on 4 vCPUs (AMD EPYC).", "r²SCAN+U single point, 69 runs (spin-polarised): from 3.0 min (180 atoms, 4 k-points) to 39 min (180 atoms, 12 k-points) on 16 vCPUs (AMD EPYC), summing to 13 h.", "r²SCAN+U single point, 4 runs (300 atoms, spin-polarised): from 19 min (4 k-points) to 41 min (2×2×2 k-mesh) on 32 vCPUs, summing to 1.9 h.", "r²SCAN+U single point, with its SCF unconverged (300 atoms, 2 k-points, spin-polarised): 34 min on 32 vCPUs (AMD EPYC).", "r²SCAN+U single point (300 atoms, 2 k-points, spin-polarised): 9.4 h on 32 vCPUs (Intel Xeon).", "PBEsol+U single point, 3 runs (60 atoms, spin-polarised): from 23 s (16 k-points) to 52 s (60 k-points) on 16 vCPUs (AMD EPYC), summing to 1.7 min.", "PBEsol+U search for the lowest filling of the orbitals (60 atoms, 6 k-points, spin-polarised, light settings): 2.8 min on 16 vCPUs (AMD EPYC).", "PBEsol+U relaxation (60 atoms, 16 k-points, spin-polarised, 7 steps): 51 s on 16 vCPUs (AMD EPYC).", "PBEsol+U single point with band energies, 4 runs (60 atoms, 60 k-points, spin-polarised): from 62 s (bands at 11 k-points) to 2.4 min (bands at 26 k-points) on 16 vCPUs, summing to 6.6 min.", "PBEsol+U DFPT permittivity and Born charges with their ground state (60 atoms, 24 k-points, 64-point k-mesh for the field's response in a reduced basis, spin-polarised): 18 min on 32 vCPUs (AMD EPYC).", "phono3py and FourPhonon, phonon Boltzmann transport with three-phonon scattering and randomly sampled four-phonon processes, after a fit of force constants to given forces (30 atoms, 210 three-phonon q-points): 23 min on 32 vCPUs (AMD EPYC).", "Together these used 622 vCPU-hours."]}}